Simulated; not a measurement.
{"formula": "CaY2S4", "space_group": "Pnma", "property": "point defect", "of": {"defect": "Tb on Ca's site"}, "method": {"name": "r²SCAN supercell at one k-point, searched from several starting structures in PBEsol, corrected for its size, and set against HSE06's band edges, with the 4f electrons of Tb held in the core, as many as Tb³⁺ has", "program": "VASP 6.6.1, with our DFT code for the band edges and the permittivity, and pydefect 0.10.1 for the correction", "known_error": "This sort of defect wasn't checked systematically, but donors' levels deeper than 0.1 eV were 0.4 eV from measured ones on average, and anion vacancies' 0.6 eV; any level at which the 4f shell of Tb gains or loses an electron is missing, and so is any charge that needs one; formation energies were 0.5 eV off for Schottky and Frenkel pairs, nearly all in halides, and a like calculation of neutral oxygen vacancies was 0.8 eV off."}, "notes": ["Charges from +1 to −1 were calculated, in a supercell of 84 atoms whose images lie 11.7 Å apart. There, at one mean-value k-point, away from Γ, VASP relaxed ten defect structures with PBEsol, and then, with r²SCAN, the best at each charge that the defect held. A relaxation stops, often at its first step in the second functional, once it is predicted to gain under 4 meV more in the first or 8 meV in the second, and that gain is counted. One that runs out of steps may have up to 50 meV left. The size correction (after Kumagai and Oba) uses a static permittivity of 14.3 to 15.5 by axis.", "The remaining notes are on the crystal's structure and ground state.", "The gap in r²SCAN is typically 20 to 30% too narrow, by our tests."], "caution": "Some of these results are doubtful; see the notes after them.", "values": {"host_band_gap_eV": 2.47, "stable_charges": [1, 0], "further_charges_may_be_stable": true, "transition_levels": [{"charges": "+1/0", "above_valence_band_eV": 2.43, "below_conduction_band_eV": 0.03, "kind": "shallow donor"}], "formation_energy_with_fermi_level_at_valence_band_top_eV": {"+1": -2.44, "0": -0.01}, "formation_energy_with_fermi_level_in_mid_gap_eV": -1.21, "growth_for_these_energies": {"favours_the_defect": "most", "chemical_potentials_from_elements_at_0_K_eV": {"Tb": -2.03, "Ca": -2.25}, "in_equilibrium_with": ["solid Y₂S₃ (structure by analogy)", "solid Tb₂Y₃S₆ from Alexandria", "solid Tb₄YS₇ from Alexandria"]}}, "structure": {"cell": {"a": 12.997, "b": 3.898, "c": 13.133}, "sites": [["Ca", "4c", 0.1298, 0.25, 0.0819], ["Y", "4c", 0.3541, 0.25, 0.2967], ["Y", "4c", 0.3917, 0.25, 0.9168], ["S", "4c", 0.0288, 0.25, 0.8824], ["S", "4c", 0.2442, 0.25, 0.4744], ["S", "4c", 0.2821, 0.25, 0.737], ["S", "4c", 0.4672, 0.25, 0.1173]], "relaxed_in": "r²SCAN", "starting_structure": "a calculated one from the Materials Project"}, "ground_state": {"method": "r²SCAN", "program": "our DFT code", "energy_above_hull_meV_per_atom": 0, "magnetic_order": "none"}, "notes_on_the_results": {"notes": ["Aligned by the mean electrostatic potential, HSE06's valence-band top lies 0.37 eV below r²SCAN's, and its conduction-band bottom 0.15 eV above r²SCAN's, whose gap is 1.94 eV with the supercell's settings. Unless it is said below, a deep level stays put while those edges move, so its depth changes by that edge's shift.", "The level (+1/0) is shallow: no deeper state of its electron was found by a search that began in PBEsol, and a hydrogen-like model with a calculated band mass of 0.51 free-electron masses binds it by roughly 0.032 eV.", "At a charge of +1, it has 7 S at 2.81 to 2.94 Å, where Ca had 7 S at 2.88 to 3.04 Å.", "The 4f electrons of Tb are held in the core, so any band edge, level or trapping that they would bring is left out. At a charge of −1 the extra electrons spread widely from each of the search's usual starting structures that settled in PBEsol, whose conduction band lies too low. So four distorted starting structures were relaxed again at a k-point where that band lies 0.66 eV higher. None gave a settled structure with those electrons localised in the gap. A DX centre isn't ruled out.", "With the Fermi level less than 2.44 eV above the valence-band top its energy is below zero, so it would form until it had pushed the Fermi level back. When neutral it costs about nothing, so it mixes freely with the host.", "Only the nearest neighbours are listed, so longer bonds may be left out. HSE06 often makes so wide a gap too narrow, by a few tenths of an eV or, in the widest, by over 2 eV, so levels may lie further from one edge or both than is given, and one just inside the true gap may be missed. The edges' error also passes into the formation energies of charged states, and of those with a shallow or localised carrier.", "The remaining notes are on the crystal's structure and ground state.", "Learned potentials relaxed some other structures of this formula and put them higher, and DFT didn't calculate them, so one may still be lower."]}, "run_times": {"this_property": ["Our DFT code, r²SCAN single point (28 atoms, 20 k-points): 20 s on 4 vCPUs (AMD EPYC).", "Our DFT code, HSE06 single point (28 atoms, 24 k-points): 3.9 min on 32 vCPUs (AMD EPYC).", "Our DFT code, r²SCAN single point with band energies (28 atoms, 32 k-points, bands at 4 k-points): 10 s on 16 vCPUs (AMD EPYC).", "Our DFT code, r²SCAN DFPT Γ-point phonons, permittivity and Born charges with their ground state (28 atoms, 24 k-points, further k-points of its own for the field's response): 3.6 min on 16 vCPUs (AMD EPYC).", "pydefect, finite-size charge corrections, 10 runs: 2 to 3 s each on 4 vCPUs (AMD EPYC), summing to 21 s.", "Its runs, timed or not, include those on the perfect crystal, and any on an element, but not those behind its hull of competing phases."]}}